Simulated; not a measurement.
{"formula": "SrZnSi", "space_group": "C2/m", "property": "optical response and colour of a metal", "method": {"name": "r²SCAN", "program": "dft", "known_error": "In our tests on 21 metals, its reflectance near 633 nm missed the measured one by 4 percentage points in the median, but by 19 to 28 in copper, TiN and AuAl₂, and in an earlier test by 38 in VN."}, "notes": ["The spectrum is that of independent particles, without local fields or spin–orbit coupling. The free electrons' damping isn't calculated, but taken as 0.1 eV. The transitions between bands are smeared by 0.1 eV, and their lifetimes, which would smooth peaks and dips, are left out.", "A reflectance is a flat surface's at normal incidence, and the colour is that of its mirror reflection in daylight. They and ε are means over polarisations. The film is free-standing and has that mean ε, and the sunlight is AM1.5G. The sphere is far smaller than the wavelength, and a value for a range is a mean over photon energy.", "The lowest plasmon is taken as the first energy at which ε₁ rises through zero with an ε₂ under 2, or under 5 if that zero is sharp. The strongest peak of energy loss can lie far higher. Over 8 eV ε₁ often grazes zero, so the plasmon can be many eV wide, and another zero could have counted. Its energy hasn't been tested against measurement."], "caution": "The crystal's structure or ground state is in some doubt; see the notes after the results.", "values": {"unscreened_plasma_energy_of_free_electrons_eV": 2.12, "least_unscreened_plasma_energy_over_polarisations_eV": 1.85, "polarisation_of_plasmon_and_onset": "in the direction in which the crystal conducts best", "lowest_plasmon_eV": 12.7, "interband_onset_eV": null, "reflectance_percent": {"450 nm": 54, "550 nm": 51, "633 nm": 51, "650 nm": 51}, "permittivity_at_633_nm": {"ε1": 10, "ε2": 22}, "interband_ε2": {"0.5 eV": 13, "0.75 eV": 9.3, "1 eV": 12, "1.25 eV": 19, "1.5 eV": 20, "2 eV": 21, "3 eV": 20, "5 eV": 5.6}, "colour_CIELAB": {"L*": 77, "a*": 1, "b*": -3, "C*": 3}, "sunlight_absorbed_by_an_opaque_piece_percent": 50, "daylight_through_a_10_nm_film_percent": 20, "width_of_hyperbolic_range_eV": 0.0, "absorption_of_a_small_sphere_in_water_um2_per_um3": {"400 to 700 nm": 10, "700 to 1350 nm": 3.1}, "mean_interband_ε2_from_800_to_2500_nm": 14}, "structure": {"cell": {"a": 10.852, "b": 4.568, "c": 7.611, "beta": 135.62}, "sites": [["Sr", "4i", 0.0486, 0, 0.2955], ["Zn", "4i", 0.3327, 0, 0.9059], ["Si", "4i", 0.3479, 0, 0.2891]], "relaxed_in": "r²SCAN", "starting_structure": "a guess, made by putting other elements into a known structure and scaling its cell"}, "ground_state": {"method": "r²SCAN", "program": "dft", "energy_above_hull_meV_per_atom": 134, "magnetic_order": "none"}, "notes_on_the_results": {"notes": ["The free electrons' plasma energy is 2.12 eV (2.3 at 35° from a, 2.2 along b and 1.8 at 10° from c). The plasmon is given for light polarised in the direction in which the crystal conducts best. That polarisation's ε₁ first rises through zero at 0.46 eV, but with an ε₂ of 28 that is too damped to count as a plasmon. The lowest zero that is sharp, or has little loss, is the plasmon at 12.70 eV.", "Up to 8 eV, the mean ε₂ of the transitions between bands has a local peak of 23 at 2.6 eV. For light polarised in the direction in which the crystal conducts best, the ε₂ of the transitions between bands is already over 1 at 0.3 eV, the lowest energy that is looked at, so no onset is given. A clear window, in which it stays under 1 just above the plasmon, is looked for only where the plasmon lies under 5 eV.", "At 633 nm, by axis, ε is 5.3 + 29i at 60° from a, 9.8 + 22i along b and 15 + 15i at 14° from c. Depending on the polarisation, the reflectance runs from 44 to 57%, a contrast of 13 points.", "The absorption of a small sphere of it in water has no strong, clear peak between 0.5 and 5 eV, but rises to 88 μm² per μm³ by 5 eV. The sphere's plasmon needs ε₁ near −3.5 and a small ε₂.", "From 2.44 eV to 3.25 eV, ε₁ is negative for one polarisation and positive for another, and that is the widest of several such stretches. But to count as hyperbolic it has to be larger in size than ε₂ in both, and no such range is 0.05 eV wide. Within that stretch it comes nearest at 2.83 eV, where ε is −4.0 + 23i nearly perpendicular to the ab plane and 4.1 + 22i at 4° from a.", "The remaining notes are on the crystal's structure and ground state.", "The crystal lies 134 meV per atom above another structure of this formula, one from the Materials Project in space group P6_3/mmc."]}, "run_times": {"this_property": ["r²SCAN single point with independent-particle optics (6 atoms, 500 k-points, 250-point k-mesh for the optics, 75 bands, k·p interpolation between the k-points): 83 s on 4 vCPUs (Intel Xeon)."]}}